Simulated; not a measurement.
{"formula": "Ca3LaSn2", "space_group": "Pmc2_1", "property": "relaxed structure and formation energy", "method": {"name": "r²SCAN", "program": "dft", "known_error": "On alloys and other crystals with few anions or none in our tests, it missed measured formation enthalpies by 0.05 eV per atom and volumes by 1.5% on average. Its competing phases and elements may have used one too. Put on one zero, their energies agreed within 0.13 meV per atom in nine of ten, but about one magnetic run in fifty ended in another state."}, "notes": ["The values with spin–orbit coupling rest on a further run, with no atom moved and the spins started along c. All the others leave it out.", "The hull is built from a list of measured and predicted phases of these elements, in the same method. Most of those were relaxed by a learned potential and then loosely by DFT, which in a few left the potential's cell as it was.", "The states at the Fermi level are averaged over about 0.1 eV.", "A label such as Ca1 counts that element's sites, in the structure's order.", "The formation energy is relative to fcc Ca, double hcp La and grey Sn.", "Our list of phases has no other structure of this formula, so none was compared.", "r²SCAN puts grey tin, the reference for Sn, about 0.1 eV per atom too far below white tin, the metal (against the real difference in Mehl et al., arXiv:2010.07168). So a metal's formation energy can be about 0.1 eV too high for each Sn atom, as our fit to measured intermetallics also finds, with a wide scatter. That changes its energy above the hull only where elemental Sn is a competing phase.", "r²SCAN can give a metal moments that are too large, or that the real one lacks, and can choose the wrong order."], "caution": "Some of these results are doubtful; see the notes after them.", "values": {"formation_energy_eV_per_atom": -0.739, "energy_above_hull_meV_per_atom": 27, "cohesive_energy_eV_per_atom": 3.52, "band_gap_eV": 0.0, "states_at_fermi_level_per_eV_per_atom": 0.43, "unenhanced_sommerfeld_coefficient_mJ_per_K2_per_mol_of_atoms": 1.01, "density_g_per_cm3": 4.2, "volume_Å3_per_atom": 32.72, "magnetic_order": "ferromagnetic", "kind_of_order_is_decided_in_this_method": true, "net_moment_μB_per_formula_unit": 0.98, "formation_energy_with_spin_orbit_eV_per_atom": -0.741, "band_gap_with_spin_orbit_eV": 0.0, "states_at_fermi_level_with_spin_orbit_per_eV_per_atom": 0.43, "dimensions_of_bonding": 3, "is_polar": true, "nearest_neighbours_Å": {"Ca–Sn": 3.18, "La–Sn": 3.36}, "neighbours": {"Ca1": "5 Sn (2 at 3.35, 1 at 3.43 and 2 at 3.64 Å) and 6 Ca at 3.72 to 3.92 Å", "Ca2": "4 Sn (2 at 3.20, 1 at 3.24 and 1 at 3.27 Å), 4 Ca (2 at 3.61, 1 at 3.91 and 1 at 3.92 Å) and 4 La (2 at 3.69 and 2 at 3.90 Å)", "Ca3": "4 Sn (1 at 3.18, 2 at 3.24 and 1 at 3.29 Å), 6 Ca (2 at 3.61, 2 at 3.72 and 2 at 3.82 Å) and 2 La at 3.96 and 4.02 Å", "La": "5 Sn (1 at 3.36, 2 at 3.42 and 2 at 3.59 Å) and 6 Ca at 3.69 to 4.02 Å", "Sn1": "5 Ca (3 at 3.24, 1 at 3.27 and 1 at 3.43 Å) and 4 La (2 at 3.42 and 2 at 3.59 Å)", "Sn2": "8 Ca at 3.18 to 3.64 Å and 1 La at 3.36 Å"}, "lowest_mixture_of_other_formulas": [{"formula": "Ca2Sn", "space_group": "Pnma", "share_of_atoms": 0.5, "formation_energy_eV_per_atom": -0.766, "structure_is_from": "the Materials Project"}, {"formula": "CaLaSn", "space_group": "I4/mmm", "share_of_atoms": 0.5, "formation_energy_eV_per_atom": -0.766, "structure_is_by_analogy": true}], "energy_above_that_mixture_meV_per_atom": 27}, "structure": {"cell": {"a": 4.925, "b": 9.94, "c": 8.02}, "sites": [["Ca", "2a", 0, 0.0731, 0], ["Ca", "2a", 0, 0.3103, 0.3912], ["Ca", "2b", 0.5, 0.183, 0.6793], ["La", "2b", 0.5, 0.4264, 0.0801], ["Sn", "2a", 0, 0.374, 0.7916], ["Sn", "2b", 0.5, 0.1273, 0.2753]], "relaxed_in": "r²SCAN", "before_relaxation": {"source": "a calculated one from the Alexandria database", "space_group": "Pmc2_1", "cell": {"a": 5.247, "b": 9.75, "c": 7.462}, "sites": [["Ca", "2a", 0, 0.0537, 0], ["Ca", "2a", 0, 0.3169, 0.3444], ["Ca", "2b", 0.5, 0.1715, 0.7023], ["La", "2b", 0.5, 0.4615, 0.0446], ["Sn", "2a", 0, 0.3547, 0.7818], ["Sn", "2b", 0.5, 0.1517, 0.2576]]}}, "notes_on_the_results": {"notes": ["DFT reaches this structure both by itself and after a learned potential has taken the relaxation's first steps. No distortion of lower symmetry was looked for, except any that an order of spins or orbitals brings, so the crystal may be unstable against one.", "The crystal's relaxation moved far from the starting structure.", "The relaxed crystal is itself among the listed phases, one from Alexandria."]}, "run_times": {"relaxation_and_ground_state": ["The learned potential PET-MAD, first guess at the structure, which DFT may not use (12 atoms): 15 s on 4 vCPUs (AMD EPYC).", "r²SCAN single point, 3 runs (12 atoms): from 36 s (108 k-points, light settings) to 60 s (45 k-points, spin-polarised) on 4 vCPUs (AMD EPYC), summing to 2.4 min.", "r²SCAN single point, 24 runs (spin-polarised): from 21 s (12 atoms, 108 k-points, light settings) to 2.2 min (24 atoms, 120 k-points) on 16 vCPUs (AMD EPYC), summing to 19 min.", "r²SCAN relaxation, 3 runs (12 atoms, spin-polarised): from 22 s (54 k-points, 2 steps) to 92 s (54 k-points, 9 steps) on 16 vCPUs (AMD EPYC), summing to 2.9 min.", "r²SCAN single point (24 atoms, 64 k-points, spin-polarised, light settings): 2.1 min on 16 vCPUs (AMD EPYC).", "r²SCAN single point with band energies, 3 runs (12 atoms, 240 k-points, spin-polarised): from 42 s (bands at 4 k-points) to 96 s (bands at 135 k-points) on 16 vCPUs (AMD EPYC), summing to 3.2 min.", "r²SCAN single point with density of states (12 atoms, 54 k-points, 432-point k-mesh for the density of states, spin-polarised): 40 s on 16 vCPUs (AMD EPYC).", "r²SCAN+SOC single point with density of states (12 atoms, 54 k-points, 432-point k-mesh for the density of states): 4.6 min on 16 vCPUs (AMD EPYC).", "Together these used 8.7 vCPU-hours."]}}